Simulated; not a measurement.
{"formula": "PdAlCrO6", "space_group": "P4_2nm", "property": "magnetic ordering temperature, exchange couplings and magnons", "method": {"name": "r²SCAN fit to collinear orders' energies, with a classical Monte Carlo", "program": "The DFT code and UppASD 6.0.2", "known_error": "On insulators in our tests, it came within a quarter of the measured ordering temperature for 8 of 17, and was mostly too high."}, "notes": ["These values belong to the calculated collinear order, which may well not be the real one, and another order would have others.", "The couplings are from the energies of collinear orders, with the relaxed crystal held. 14 runs were made, in cells of up to 36 atoms. The k-meshes have 50 to 100 points.", "The magnons are from linear spin-wave theory without anisotropy.", "The Curie–Weiss temperature is much rougher than an ordering temperature, and can have the wrong sign where couplings compete.", "A coupling's neighbours are the number of such pairs that an atom of its first site has, on average.", "With the same couplings, quantum spins S would have mean-field and Curie–Weiss temperatures (S + 1)/S times as large as these classical ones.", "For Cr, Mn, Fe and Ni, r²SCAN's couplings are about 1.2 to 2.2 times too strong (judging by Alaei et al., arXiv:2504.15764). Classical spins order too low, which partly hides that in the temperature.", "The remaining notes are on the crystal's structure and ground state.", "r²SCAN can choose the wrong magnetic order, or give one to a crystal that really has none."], "caution": "Some of these results are doubtful; see the notes after them.", "values": {"neel_temperature_K": 14, "mean_field_temperature_K": 25, "curie_weiss_temperature_K": -5.5, "model_keeps_the_order": true, "magnon_bandwidth_meV": 30, "fastest_magnon_speed_km_per_s": 3.9, "slowest_magnon_speed_km_per_s": 2.9, "mean_spins_with_what_they_induce_μB": {"Cr": 1.0}, "chief_couplings": [{"pair": "Cr–Cr", "distance_Å": 4.42, "neighbours": 4, "spins": "parallel", "J_meV": 1.36}, {"pair": "Cr–Cr", "distance_Å": 5.39, "neighbours": 4, "spins": "opposed", "J_meV": -1.19}, {"pair": "Cr–Cr", "distance_Å": 5.39, "neighbours": 4, "spins": "opposed", "J_meV": 0.2}, {"pair": "Cr–Cr", "distance_Å": 6.26, "neighbours": 2, "spins": "parallel", "J_meV": -1.24}, {"pair": "Cr–Cr", "distance_Å": 8.78, "neighbours": 2, "spins": "parallel", "J_meV": -0.22}]}, "structure": {"cell": {"a": 4.425, "c": 8.781}, "sites": [["Pd", "2a", 0, 0, 0], ["Al", "2a", 0, 0, 0.3319], ["Cr", "2a", 0, 0, 0.6645], ["O", "4c", 0.1863, 0.1863, 0.5001], ["O", "4c", 0.2014, 0.2014, 0.1737], ["O", "4c", 0.1974, 0.1974, 0.8233]], "relaxed_in": "r²SCAN", "starting_structure": "a calculated one from the Alexandria database"}, "ground_state": {"method": "r²SCAN", "program": "dft", "energy_above_hull_meV_per_atom": 51, "magnetic_order": "antiferromagnetic"}, "notes_on_the_results": {"notes": ["They are fitted to E = −Σ J e·e over pairs of unit vectors, so a positive J favours parallel spins. There are 5 couplings, out to 8.8 Å, which take in those of longer bonds. The fit has no separate term for 3 bonds within that reach. The fit misses the energies by 0.21 meV per spin, where those energies span 9.8 meV per spin. So large a misfit could hide weak couplings that matter, so the results are rough.", "All of one atom's couplings add up to: Cr +6.44 meV. In such a sum each counts as positive where it favours this order. In the model, parallel spins lie 3.9 meV per spin above this order, with the structure held.", "In the model this order is stable against every small turn, so no spiral, canting or other order lies lower.", "Couplings that oppose this order cancel 37% of those that favour it. The Monte Carlo's figure is sensitive to errors in that share.", "The remaining notes are on the crystal's structure and ground state.", "Without a U, the gap in r²SCAN of a compound with moments on an open d shell can be several times too narrow."]}, "run_times": {"this_property": ["r²SCAN single point, 2 runs (18 atoms, 100 k-points, spin-polarised): 19 to 25 s each on 4 vCPUs (AMD EPYC).", "r²SCAN single point, 12 runs (36 atoms, spin-polarised): from 16 s (75 k-points) to 55 s (60 k-points) on 16 vCPUs, summing to 5.7 min.", "UppASD, classical Heisenberg Monte Carlo temperature scan with the model's ground state and spin waves (2 spins and 16 couplings per cell, supercells of some thousands of spins): 14 s on 16 vCPUs (Intel Xeon).", "Together these used 97 vCPU-minutes."]}}